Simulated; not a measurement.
{"step": "CCHCHCO* → CCHCHC* + O*", "face": "Rh(211)", "about": "Part of a network of reactions for the thermal atomic layer deposition of Rh on itself. The slab was cut from the crystal at rev-vdW-DF2's lattice (a = 3.811 Å), and is 8.4 Å thick, with its lowest 50% of atoms held. It has (111) terraces three atoms wide, between (100) steps. In rev-vdW-DF2's tests of this slab with Cl, CO and an adatom, a finer k-mesh than the energies' moved an energy of adsorption by up to 0.02 eV (1.3%), a wider cell (where the site was the same) by 0.006 eV (0.4%), and more held layers by 0.03 eV (1.7%), where the percentages are of those energies' mean size. The clean slab has no moment in rev-vdW-DF2, but r²SCAN+rVV10 has a magnetic state that is 2 meV an atom lower, which isn't used.", "method": "Plane-wave PAW DFT in our DFT code. rev-vdW-DF2 made the structures and vibrations, from starts that learned potentials proposed, and r²SCAN+rVV10, optB88-vdW and RPBE are single points on those structures. optB88-vdW is close kin to rev-vdW-DF2, so their agreement shows little, and RPBE has no dispersion, so it binds large fragments too weakly. A star marks what is adsorbed. Each fragment is alone in its cell on a clean face, where a film that grows is crowded and rough. Energies are electronic, with no zero-point energy unless they say so. The slab is Rh72, with its lowest 36 atoms held, in a cell of 1.07 nm² by 25 Å, with a dipole correction. Its k-mesh is 2×2 shifted for structures and 3×3 for energies, which are extrapolated from a Gaussian smearing of 0.2 eV. Each energy had a search for lower electronic states. rev-vdW-DF2's also tested for a magnet, and the other methods have spin only where it found one. Wavenumbers are with the slab held still, so by the reduced mass the stretch of a bond to one of its atoms is too low, by up to about half where that atom is much the lighter. Reactants and products are each at their lowest found, and apart, from runs that aren't among those timed here. Atoms count as bonded within 1.22 times the sum of their covalent radii plus 0.1 Å, and hollows of different stacking aren't told apart.", "search": "The learned potential PET-MAD began 18 scans and 40 guesses with the bonds half made, and refined the lowest, which it also tried at 24 other places. Another learned potential climbed from 32 copies of the lowest tops. DFT tried 2 of the lowest paths, and a lower one may exist. Moves between sites and conformers are taken to be faster than the step. One calculator jumped between all these structures, which is the likely cause of any warning on its trajectory's energy.", "known_errors": ["Against 15 barriers of small molecules on Ru, Rh, Ir and NiAl, derived from measurements (three are those of functionals that match molecular beams, one of them RPBE), the mean absolute error was 0.41 eV (46% of the mean size) in rev-vdW-DF2, 0.50 (55%) in r²SCAN+rVV10, 0.35 (39%) in optB88-vdW and 0.16 (18%) in RPBE. On average rev-vdW-DF2 put the 7 from the gas 0.56 eV (77%) too low, the 5 splittings on the surface 0.29 eV (31%) too low and the 3 recombinations 0.28 eV (22%) too high. In rev-vdW-DF2, 29 differences between them of over 0.2 eV (0.87 on average) were 58% off, and 86% had the right sign. So rev-vdW-DF2 missed our pass mark (0.2 eV and 25%, with differences under 50% off and 85% right in sign). RPBE met it. Trends between faces are barely tested. No measured case had a halogen, a precursor or a large ligand, or was on Mo or a silicide.", "A random 162 steps were searched again on PET-MAD alone, about three times as hard and from another seed. In rev-vdW-DF2 its top was over 0.1 eV lower (about 14% of a typical barrier) in 24, and that much higher in 11. Only 10 of the lower ones were converged saddles that lead to the products, and those were at most 0.5 eV lower.", "As a test of the program alone, VASP made r²SCAN+rVV10 single points on the same structures for 1099 steps of smaller fragments without spin. Its barriers differed from our DFT code's by a mean 0.004 eV (0.6% of their mean size), and by at most 0.03."], "outcome": "The top is a saddle that was converged on DFT's forces, with a negative curvature along its mode. DFT relaxations from its two sides gave the structures before and after it. Those could stop at 0.05 eV/Å, so either may be a shelf and no true minimum.", "top_above_the_reactants_eV": {"rev-vdW-DF2": 0.98, "r²SCAN+rVV10": 0.93, "optB88-vdW": 1.05, "RPBE": 1.14, "range": "0.21 eV, 20% of their mean size (0.12 eV without RPBE)"}, "reaction_energy_eV": {"rev-vdW-DF2": -0.19, "r²SCAN+rVV10": -0.28, "optB88-vdW": -0.14, "RPBE": -0.21, "range": "0.14 eV, 68% of their mean size (0.14 eV without RPBE)", "signs": "agree"}, "rates": {"about": "By transition-state theory, at kT/h over the highest in free energy of the top and the two sides, with no tunnelling, diffusion or count of equivalent paths. Where two fragments meet, a constant is per site, and is to be multiplied by both coverages. The adsorbate's atoms vibrate harmonically on a rigid slab, with imaginary modes and those under 50 cm⁻¹ raised to that, which understates the entropy of what is loosely bound.", "°C": [200, 300, 400], "forward": {"rev-vdW-DF2_zero_point_change_to_the_top_eV": -0.02, "rev-vdW-DF2_prefactor_over_the_top_at_300_°C_per_s": "3.8e+12", "log10_rate_constant_per_s": {"rev-vdW-DF2": [2.3, 4.1, 5.4], "r²SCAN+rVV10": [2.9, 4.6, 5.8], "optB88-vdW": [1.6, 3.5, 4.9], "RPBE": [0.7, 2.8, 4.2], "range": [2.2, 1.8, 1.6], "range_without_RPBE": [1.3, 1.1, 0.9]}}, "backward": {"rev-vdW-DF2_zero_point_change_to_the_top_eV": -0.01, "rev-vdW-DF2_prefactor_over_the_top_at_300_°C_per_s": "4.0e+12", "log10_rate_constant_per_s": {"rev-vdW-DF2": [0.2, 2.3, 3.9], "r²SCAN+rVV10": [-0.2, 2.1, 3.6], "optB88-vdW": [0.0, 2.2, 3.8], "RPBE": [-1.7, 0.8, 2.6], "range": [1.9, 1.5, 1.3], "range_without_RPBE": [0.4, 0.2, 0.3]}}}, "in_rev-vdW-DF2": {"apart": {"CCHCHCO*": "C to 3 Rh; C to 1 Rh (×2); C to 2 Rh; O to 1 Rh", "CCHCHC*": "C to 3 Rh (×2); C to 1 Rh (×2)", "O*": "O to 2 Rh"}, "along_the_path": {"before": {"eV_against_the_top_on_the_structures_mesh": -0.57, "parting_C6–O7_Å": 1.35, "bonded": "C to 3 Rh (×2); C to 1 Rh (×2); O to 2 Rh"}, "top": {"eV_against_the_top_on_the_structures_mesh": 0.0, "parting_C6–O7_Å": 1.86, "bonded": "C to 3 Rh (×2); C to 1 Rh (×2); O to 2 Rh"}, "after": {"eV_against_the_top_on_the_structures_mesh": -0.51, "parting_C6–O7_Å": 2.9, "bonded": "C to 3 Rh (×2); C to 1 Rh (×2); O to 2 Rh"}}, "at_the_top": {"bonds_to_the_slab_Å": {"C1–Rh(s)": [1.97, 2.01, 2.04], "C2–Rh(s)": [2.25], "C4–Rh(s)": [2.19], "C6–Rh(s)": [1.99, 2.01, 2.21], "O7–Rh(s)": [1.94, 1.97]}, "own_bonds_Å": {"C1–C2": 1.43, "C2–H3": 1.09, "C2–C4": 1.47, "C4–H5": 1.09, "C4–C6": 1.45}, "bader_charge_e": -1.15, "bader_charges_e": {"C1": -0.35, "C2": -0.04, "H3": 0.07, "C4": -0.04, "H5": 0.07, "C6": -0.14, "O7": -0.73}, "work_function_eV": {"clean": 5.15, "with_it": 4.9}, "d_band_centre_of_the_bonded_atoms_when_clean_eV": -1.79, "largest_move_of_a_slab_atom_Å": 0.17, "wavenumbers_cm-1": "460i 247 268 320 360 399 425 466 478 516 560 728 762 843 962 1089 1140 1227 1312 3045 3062", "structure_Å": "C1 0.00 0.00 0.09; C2 0.00 0.92 1.18; H3 0.62 0.80 2.08; C4 -1.13 1.87 1.17; H5 -1.38 2.43 2.08; C6 -2.13 1.53 0.19; O7 -3.21 0.31 1.09; Rh(s) -1.32 0.50 -1.34; Rh(s) 0.82 -1.19 -1.25; Rh(s) 1.22 1.47 -0.62; Rh(s) -0.86 3.16 -0.58; Rh(s) -3.35 2.26 -1.21; Rh(s) -4.85 0.56 0.09; Rh(s) -2.67 -1.29 0.08"}}, "run_times": ["a search for a fragment's poses with the learned potential PET-MAD (79 atoms): 636 s on 16 vCPUs (Intel Xeon).", "a search for a step's saddles with the learned potential PET-MAD (79 atoms): 1,209 s on 16 vCPUs (Intel Xeon).", "rev-vdW-DF2 search for a saddle and its ends in our DFT code, with the learned potential PET-MAD choosing the steps (79 atoms): 444 s on 16 vCPUs (AMD EPYC).", "rev-vdW-DF2 relaxation of a slab in our DFT code (72 atoms): 34 s on 16 vCPUs (AMD EPYC).", "rev-vdW-DF2 single point on a slab in our DFT code, with a search for lower electronic states, 3 runs (72 to 79 atoms): 25 to 521 s each on 16 vCPUs (AMD EPYC, Intel Xeon).", "r²SCAN+rVV10 single point on a slab in our DFT code, with a search for lower electronic states, 2 runs (72 to 79 atoms): 122 to 673 s each on 16 vCPUs (AMD EPYC, Intel Xeon).", "optB88-vdW single point on a slab in our DFT code, with a search for lower electronic states, 2 runs (72 to 79 atoms): 38 to 60 s each on 16 vCPUs (AMD EPYC).", "RPBE single point on a slab in our DFT code, with a search for lower electronic states, 2 runs (72 to 79 atoms): 29 to 62 s each on 16 vCPUs (AMD EPYC, Intel Xeon).", "searches for saddles and their ends with a learned potential, and not DFT (79 atoms): 27 s on one shared H100.", "rev-vdW-DF2 force constants of an adsorbate by finite differences in our DFT code, 2 runs (79 atoms): 480 to 1,230 s each on 16 vCPUs (AMD EPYC, Intel Xeon)."]}